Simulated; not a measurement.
{"formula": "C28H24N6", "space_group": "P-1", "property": "spin–orbit splittings at the band edges", "method": {"name": "r²SCAN with spin–orbit coupling", "program": "dft", "known_error": "In our tests on 11 semiconductors with no atom heavier than tellurium, r²SCAN's split-off energies were typically 5% under the measured ones (in Carrier and Wei, arXiv:cond-mat/0403409), while its gaps are usually too narrow, and its spin splittings have had only one test against measurement (Sakano et al., arXiv:1205.3005)."}, "notes": ["The bands, and so the gap, were made self-consistent with spin–orbit coupling, with no atom moved.", "The crystal has an inversion, which with time reversal keeps every level twofold, so no band's spins are split.", "Coordinates of k are in the reciprocal axes of the conventional cell.", "The remaining notes are on the crystal's structure and ground state.", "In a crystal of molecules, the gap in r²SCAN+rVV10 was typically 35 to 45% narrower than by G₀W₀ in our tests."], "structure": {"cell": {"a": 6.632, "b": 9.229, "c": 9.694, "alpha": 70.27, "beta": 70.25, "gamma": 89.17}, "sites": [["C", "2i", 0.005, 0.2413, 0.0649], ["C", "2i", 0.0434, 0.1533, 0.3156], ["C", "2i", 0.035, 0.7411, 0.7913], ["C", "2i", 0.1253, 0.1249, 0.0324], ["C", "2i", 0.1357, 0.6114, 0.7519], ["C", "2i", 0.1701, 0.3007, 0.6164], ["C", "2i", 0.1976, 0.0276, 0.146], ["C", "2i", 0.186, 0.4196, 0.6718], ["C", "2i", 0.3377, 0.2087, 0.6004], ["C", "2i", 0.3657, 0.4421, 0.7121], ["C", "2i", 0.4626, 0.6465, 0.3084], ["C", "2i", 0.465, 0.5807, 0.9743], ["C", "2i", 0.4805, 0.7641, 0.3644], ["C", "2i", 0.4811, 0.6429, 0.8032], ["H", "2i", -0.011, 0.8388, 0.5699], ["H", "2i", 0.0482, 0.6788, 0.0234], ["H", "2i", 0.0326, 0.2842, 0.5848], ["H", "2i", 0.1656, 0.1121, 0.9195], ["H", "2i", 0.2933, 0.9355, 0.1243], ["H", "2i", 0.3009, 0.5798, 0.052], ["H", "2i", 0.33, 0.1148, 0.5579], ["H", "2i", 0.3202, 0.6234, 0.2846], ["H", "2i", 0.3523, 0.8379, 0.3803], ["H", "2i", 0.358, 0.3668, 0.2722], ["H", "2i", 0.4325, 0.3371, 0.0121], ["H", "2i", 0.4571, 0.7654, 0.7682], ["N", "2i", 0.0462, 0.5276, 0.6965], ["N", "2i", 0.1563, 0.0401, 0.2861], ["N", "2i", 0.3275, 0.5639, 0.7665]], "relaxed_in": "r²SCAN+rVV10", "starting_structure": "a measured one from the Crystallography Open Database"}, "values": {"r²SCAN_gap_without_the_coupling_eV": 3.17, "r²SCAN_gap_with_the_coupling_eV": 3.17, "valence_top_at": "near k = (−0.04, 0.38, 0.29)", "conduction_bottom_at": "zone-boundary point k = (0, 0.5, 0.5)", "valence_spin_splitting_meV": 0, "valence_spin_splitting_coefficient_α_eV_Å": 0, "conduction_spin_splitting_meV": 0, "conduction_spin_splitting_coefficient_α_eV_Å": 0}, "ground_state": {"method": "r²SCAN+rVV10", "program": "dft", "energy_above_hull_meV_per_atom": 180, "magnetic_order": "none"}, "notes_on_the_results": {"notes": ["Without the coupling, neither edge is a threefold level that lies clear of the other bands, so no split-off energy is given.", "The remaining notes are on the crystal's structure and ground state.", "Its volume ends 6% smaller than in the measured structure from which it began. The calculation leaves out thermal and zero-point expansion."]}, "run_times": {"this_property": ["r²SCAN single point, 2 runs (58 atoms): 10 s (24 k-points) and 17 s (80 k-points) on 16 vCPUs (AMD EPYC).", "r²SCAN single point with band energies, 2 runs (58 atoms, 24 k-points): 16 s (bands at 60 k-points) and 31 s (bands at 117 k-points) on 16 vCPUs (AMD EPYC).", "r²SCAN+SOC single point with band energies (58 atoms, 24 k-points, with a search for the band edges over many further k-points): 23 s on 16 vCPUs (AMD EPYC).", "Together these used 26 vCPU-minutes."]}}